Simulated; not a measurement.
{"title": "A matched pair for the selective deposition of HfO₂: HfCl₄, with Si(nPr)(OMe)₃ as the inhibitor, on Ru(0001) and on HfO₂", "precursor": "HfCl₄ [hafnium tetrachloride]", "inhibitor": "Si(nPr)(OMe)₃ [trimethoxy(propyl)silane]", "co-reactant": "H₂O [water]", "series": ["Selective deposition: each precursor, after Si(nPr)(OMe)₃ [trimethoxy(propyl)silane], on two surfaces. The first is bare Ru(0001), and the second is amorphous HfO₂ with 6.7 OH per nm²", "Selective deposition: HfCl₄ [hafnium tetrachloride], after each inhibitor, on two surfaces. The first is bare Ru(0001), and the second is amorphous HfO₂ with 6.7 OH per nm²"], "method": "Plane-wave PAW DFT, on periodic slabs. Learned potentials quenched any glass and proposed the poses and paths, and r²SCAN+rVV10 refined the lowest, so it gives the structures, bond lengths and charges. The other functionals' energies are single points on those structures, with hybrids only where the slab has a gap. A lower pose or path may exist, and only a few sorts of first reaction were searched. On a layer those were up to three sorts at what is left of the surface, and one attack on the inhibitor.", "known_errors": "Such calculations failed our test of whether they predict a measured selectivity. A kinetic rule, which we fixed beforehand, turned their energies into a call of growth on one surface, on the other, or with no selectivity. It was right for 22 of 50 published cases (44%), where always saying “no selectivity” is right for 25. Of the 25 selective cases it got 6 and had 3 backwards, and it called 9 of the other 25 selective. Where all the functionals agreed it was right for 19 of 38. On 24 further cases it got 11, as does that same guess. This tests the slabs, the energies and that rule together, and says nothing of any one energy's accuracy. The simpler comparisons of rates that are given here weren't tested themselves, and neither they nor the methods' agreement should be read as a forecast of whether or where a film grows. Each surface is one small, ideal patch, which is taken to stay as it is. A rate is that of the most reactive site that was found, however scarce, so a face with few such sites can seem as reactive as one with many. Steps, grain boundaries, dirt, later reactions, the precursor's decomposition in the gas and the growth of nuclei are left out, so a ratio of first steps' rates isn't a film's selectivity. This method's transition states missed our check against measurements: r²SCAN+rVV10 put 18 of 19, mostly of small molecules on silicon and metals, lower against the gas than experiments do, and was off by 0.38 eV on average (76% of their mean size, or 3.7 decades in a rate at 250 °C), and rev-vdW-DF2 by 0.30 eV (59%). A second check judged r²SCAN+rVV10's mean errors by pass marks that we fixed beforehand. Its measurements are mostly of small molecules, and its desorptions mostly of weakly bound ones, near 200 K. The 55 free-energy barriers to desorption from metals were 22% off, mostly too high, which passes, but is no better than guessing one value for all (rev-vdW-DF2 was 30% off, mostly too low, and misses). Without Au and Ag r²SCAN+rVV10's error is 32%, which would miss. The 31 on bare oxides and graphite were 18% off, which passes (rev-vdW-DF2 was 29% off, and misses). The 20 prefactors of desorption were 1.5 decades off, mostly too high, which only just passes, but is no better than guessing one value for all. The 16 free-energy barriers to a first reaction on metals were 26% off, mostly too low, which misses (rev-vdW-DF2 was 26% off, mostly too low, and misses). The 14 free-energy barriers to a layer's decomposition on metals were 51% off, mostly too high, which misses, and is no better than guessing one value for all (rev-vdW-DF2 was 50% off, and misses). The worst was four times too high, in a perfect layer that left its fragments no free site, and 3 more layers gave no value. The 10 chances that a precursor reacts at a collision were 4.2 decades off, too high in 8, which misses, and is no better than guessing one value for all (rev-vdW-DF2 was 4.0 decades off, too high in 8, and misses). About half of those references are our estimates from the dose that saturates a face, whereas the calculation is for its best site. The 12 chances that H₂ or CH₄ reacts at a collision with a metal were 1.6 decades off, too high in 12, which passes (rev-vdW-DF2 was 1.0 decades off, too high in 10, and passes). The 43 full layers' densities were 27% off, which misses. On metals the outcome was right for 42 of 43 molecules that react on heating, and 18 of 27 that leave whole, which misses. Another 5 of its slowest cases hadn't ended. No rate was checked for a precursor of Mo, Ru or Hf, on a native oxide, or for any precursor on a layer.", "definitions": "Energies are electronic ones, in eV, with no zero-point term. A binding energy, a top and a reaction energy count from the surface and the molecule apart, and are negative where they lie lower. A reaction's top is its highest saddle, or what stands in for one, and its products may lie higher still. Its barrier is that top above the whole molecule's bound state, as it's given. No barrier was searched between that state and the gas or a path's start, so the desorption barrier is taken as the binding's size. A reaction's values are those of the site where its path was followed, and its product may lie lower at another. A table of the fastest reaction's rates takes each method's own fastest at each temperature. But on a layer each reaction's way in from the gas was followed too, and gives the top where it's the harder step. A layer's loss counts from the intact layer, with any co-reactant apart. It's that of one of the better-held molecules, so a weaker one may go sooner, and the last ones later. A method that has no value for it is given r²SCAN+rVV10's in the fates. Those and the uptakes are a freshly dosed layer's, before any co-reactant. A star marks what is bound to the surface, and ·H a molecule or ligand that has taken up a hydrogen.", "rates": {"about": "Rates are by transition-state theory, from each named method's energies on r²SCAN+rVV10's structures, with a value for each temperature. The spread is the range of the methods' logarithms. rev-vdW-DF2 and optB88-vdW are close kin, so their agreement shows little. Gases are ideal, with their translation, rigid rotation, symmetry number and spin. Calculated vibrations are r²SCAN+rVV10's harmonic ones, of the whole molecule and of the surface's light atoms that it engages. A small imaginary one counts as real, and any under 50 cm⁻¹ is raised to that. Vibrations from the clean face are r²SCAN+rVV10's harmonic ones for the same sort of state without the inhibitor, so they leave out any entropy that crowding takes. Estimated vibrations come from a rule of ours, which turns a gas's rigid motions into soft vibrations and is fitted to calculated ones, so their prefactors are only typical ones. On 919 calculated states, most of them outside that fit, it misses the free energy's thermal part by 12% on average (about 13-fold in a rate at 280 °C), and by far more with bulky ligands, so it's shifted to match a like calculated state where there is one. Every site is taken to cover 0.2 nm², to match the calculated one, to ignore its neighbours and to trap each molecule that strikes it while it's empty. Desorption follows from that by detailed balance. “At once” marks a constant over kT/h, about 10¹³ s⁻¹, where this theory fails and no spread is given. A reaction's rate is how fast an unreacted site is converted for good, if that were its only reaction. A product can fall back until its by-product leaves, or until a further step uses it up, which is assumed to take a second. Only the time that a site spends unreacted is counted, so a rate can exceed that step's. A layer's group that leaves as a molecule counts as lost only once it's in the gas. An H atom that splits off an arriving molecule on a metal is assumed not to return. The rate includes the wait for a molecule, so it can't exceed the collisions, and methods that all reach that limit may still differ on the barrier. Tunnelling, other conformers and a weakly bound molecule's free gliding are left out, so the spread isn't the whole error. These are single steps on an ideal face, and not rates of growth.", "celsius": [150, 250, 350], "pressures_Pa": {"precursor": 10, "inhibitor": 100, "co-reactant": 100}}, "surfaces": {"Ru(0001)": {"is": "bare Ru(0001)", "work_function_eV": {"r²SCAN+rVV10": 5.15}}, "HfO₂": {"is": "amorphous HfO₂ with 6.7 OH per nm²", "note": "This is one patch of 1.2 nm² of one glass, whose sites differ from each other and from other patches'.", "slab's_band_edges_from_the_vacuum_eV": {"r²SCAN+rVV10": {"highest_filled": -5.69, "lowest_empty": -1.4}, "HSE06-D3(BJ)": {"highest_filled": -6.39, "lowest_empty": -1.07}}}}, "precursor_on_the_clean_surfaces": {"Ru(0001)": {"cell": "1.01 nm², 64 atoms before the gas, 3×3 k-points and 510 eV", "whole_molecule": {"held_by": "4 bonds between its Hf and the face's Ru and 3 bonds between its Cl and the face's Ru", "shortest_distances_Å": {"its Hf to the face's Ru": 2.54, "its Cl to the face's Ru": 2.45}, "its_most_stretched_bond": "Hf–Cl, by 10%", "bader_charge_of_the_bound_molecule_e": -0.32, "binding_energy_eV": {"r²SCAN+rVV10": -2.91, "rev-vdW-DF2": -2.4, "optB88-vdW": -2.38, "spread": "0.53 eV (18%)"}, "vibrations": "calculated", "desorption": {"log10_prefactor_per_second_at_250_C": 17.1, "log10_rate_constant_per_second": {"r²SCAN+rVV10": [-16.3, -9.9, -5.6], "rev-vdW-DF2": [-10.2, -5.0, -1.4], "optB88-vdW": [-9.9, -4.7, -1.2], "spread": [6.4, 5.2, 4.4]}}}, "fastest_reaction_by_r²SCAN+rVV10_at_250_C": {"equation": "HfCl₄ → HfCl₃* + Cl*", "doubts": ["Some of these results are doubtful; see the notes after them."], "sort": "scission of its Hf–Cl bond", "lengths_at_its_top_Å": {"Hf–Cl, parting": 4.21}, "bader_charge_of_the_gas's_atoms_at_its_end_e": -0.28, "reaction_energy_eV": {"r²SCAN+rVV10": -2.92, "rev-vdW-DF2": -2.41, "optB88-vdW": -2.32, "spread": "0.60 eV (21%)"}, "vibrations": "calculated", "log10_prefactor_per_second_at_250_C": 12.7, "notes_on_the_results": {"doubts": ["By r²SCAN+rVV10 at 250 °C its product mostly falls back, so its rate rests on the assumed further step, and would be higher if that is quicker, as when its parts move apart on the metal or one of them desorbs.", "Its saddle is very loose, or another motion's."]}}}, "HfO₂": {"cell": "1.19 nm², 105 atoms before the gas, 1×1 k-points and 540 eV", "whole_molecule": {"held_by": "2 bonds between its Hf and the face's O, 1 bond between its Cl and the face's Hf and 2 hydrogen bonds between its Cl and the face's H", "shortest_distances_Å": {"its Hf to the face's O": 2.13, "its Cl to the face's Hf": 2.75, "its Cl to the face's H": 2.24}, "its_most_stretched_bond": "Hf–Cl, by 9%", "bader_charge_of_the_bound_molecule_e": -0.12, "binding_energy_eV": {"r²SCAN+rVV10": -2.85, "rev-vdW-DF2": -2.36, "optB88-vdW": -2.59, "HSE06-D3(BJ)": -3.03, "ωB97M-V": -3.01, "spread": "0.67 eV (24%)"}, "vibrations": "calculated", "desorption": {"log10_prefactor_per_second_at_250_C": 17.6, "log10_rate_constant_per_second": {"r²SCAN+rVV10": [-15.0, -8.7, -4.5], "rev-vdW-DF2": [-9.2, -4.1, -0.6], "optB88-vdW": [-11.9, -6.3, -2.5], "HSE06-D3(BJ)": [-17.2, -10.5, -6.0], "ωB97M-V": [-16.9, -10.3, -5.9], "spread": [8.0, 6.4, 5.4]}}}, "fastest_reaction_by_r²SCAN+rVV10_at_250_C": {"equation": "O–H* + HfCl₄ → O–HfCl₃* + HCl", "sort": "exchange of its Cl with the face's O–H", "lengths_at_its_top_Å": {"O–H, parting": 1.39, "H–Cl, forming": 1.43, "Hf–O, forming": 1.88}, "reaction_energy_with_the_by_product_in_the_gas_eV": {"r²SCAN+rVV10": -1.53, "rev-vdW-DF2": -1.23, "HSE06-D3(BJ)": -1.68, "ωB97M-V": -1.65}, "desorption_barrier_of_the_by_product_eV": {"r²SCAN+rVV10": 0.39, "rev-vdW-DF2": 0.37, "optB88-vdW": 0.41, "HSE06-D3(BJ)": 0.42, "ωB97M-V": 0.34, "spread": "0.08 eV (21%)"}, "vibrations": "calculated", "log10_prefactor_per_second_at_250_C": 12.5}, "other_reactions": [{"equation": "HfCl₄ → HfCl₃* + Cl*", "r²SCAN+rVV10": {"reaction_energy_eV": -2.65}, "notes_on_the_results": {"doubts": ["At 250 °C its product mostly falls back."]}}]}}, "inhibitor_on_the_clean_surfaces": {"Ru(0001)": {"cell": "1.01 nm², 64 atoms before the gas, 3×3 k-points and 540 eV", "whole_molecule": {"held_by": "2 bonds between its O and the face's Ru", "shortest_distances_Å": {"its O to the face's Ru": 2.26}, "bader_charge_of_the_bound_molecule_e": -0.05, "binding_energy_eV": {"r²SCAN+rVV10": -1.86, "rev-vdW-DF2": -1.43, "optB88-vdW": -1.58, "spread": "0.43 eV (23%)"}, "vibrations": "calculated", "desorption": {"log10_prefactor_per_second_at_250_C": 20.2, "log10_rate_constant_per_second": {"r²SCAN+rVV10": [-1.2, 2.9, 5.6], "rev-vdW-DF2": [3.9, 7.0, 9.1], "optB88-vdW": [2.1, 5.6, 7.9], "spread": [5.1, 4.1, 3.5]}}}, "fastest_reaction_by_r²SCAN+rVV10_at_250_C": {"equation": "Si(nPr)(OMe)₃ → C₆H₁₅O₃Si* + H*, by C–H scission", "doubts": ["Some of these results are doubtful; see the notes after them."], "sort": "scission of one of its C–H bonds", "bader_charge_of_the_gas's_atoms_at_its_end_e": -0.64, "reaction_energy_eV": {"r²SCAN+rVV10": -2.33, "rev-vdW-DF2": -1.81, "optB88-vdW": -1.79, "spread": "0.54 eV (23%)"}, "vibrations": "calculated and estimated", "log10_prefactor_per_second_at_250_C": 11.0, "notes_on_the_results": {"doubts": ["By r²SCAN+rVV10 at 250 °C its H could return within a second, so its rate holds only if that H is carried off.", "Its reaction energy is that of a lower form of the product, to which no way was calculated."]}}, "other_reactions": [{"equation": "Si(nPr)(OMe)₃ → Si(nPr)(OMe)₂* + OMe*", "doubts": ["Some of these results are doubtful; see the notes after them."], "r²SCAN+rVV10": {"reaction_energy_eV": -2.34}, "notes_on_the_results": {"doubts": ["At 250 °C its product mostly falls back.", "Its reaction energy is that of a lower form of the product, to which no way was calculated."]}}]}, "HfO₂": {"cell": "1.19 nm², 105 atoms before the gas, 1×1 k-points and 540 eV", "whole_molecule": {"held_by": "1 bond between its O and the face's Hf and 1 hydrogen bond between its O and the face's H", "shortest_distances_Å": {"its O to the face's Hf": 2.37, "its O to the face's H": 1.99}, "bader_charge_of_the_bound_molecule_e": 0.01, "binding_energy_eV": {"r²SCAN+rVV10": -1.54, "rev-vdW-DF2": -1.2, "optB88-vdW": -1.58, "HSE06-D3(BJ)": -1.63, "ωB97M-V": -1.67, "spread": "0.47 eV (31%)"}, "vibrations": "calculated", "desorption": {"log10_prefactor_per_second_at_250_C": 20.7, "log10_rate_constant_per_second": {"r²SCAN+rVV10": [3.7, 7.0, 9.2], "rev-vdW-DF2": [7.8, 10.3, 12.0], "optB88-vdW": [3.3, 6.7, 8.9], "HSE06-D3(BJ)": [2.7, 6.2, 8.5], "ωB97M-V": [2.2, 5.7, 8.1], "spread": [5.6, 4.6, 3.9]}}}, "fastest_reaction_by_r²SCAN+rVV10_at_250_C": {"equation": "O–H* + Si(nPr)(OMe)₃ → O–Si(nPr)(OMe)₂* + MeOH", "sort": "exchange of its OMe with the face's O–H", "lengths_at_its_top_Å": {"O–H, parting": 1.24, "Si–O, parting": 1.88, "H–O, forming": 1.19, "Si–O, forming": 1.64}, "reaction_energy_with_the_by_product_in_the_gas_eV": {"r²SCAN+rVV10": -0.8, "rev-vdW-DF2": -0.69, "optB88-vdW": -0.84, "HSE06-D3(BJ)": -0.94, "ωB97M-V": -0.83, "spread": "0.25 eV (31%)"}, "the_same_with_the_product_settled_to_a_lower_form_which_the_rates_do_not_use_eV": {"r²SCAN+rVV10": -1.09, "rev-vdW-DF2": -0.87, "optB88-vdW": -1.13, "HSE06-D3(BJ)": -1.22, "ωB97M-V": -1.2, "spread": "0.35 eV (32%)"}, "desorption_barrier_of_the_by_product_eV": {"r²SCAN+rVV10": 1.14, "rev-vdW-DF2": 1.02, "optB88-vdW": 1.12, "HSE06-D3(BJ)": 1.05, "ωB97M-V": 1.12, "spread": "0.12 eV (11%)"}, "vibrations": "calculated", "log10_prefactor_per_second_at_250_C": 10.9}, "other_reactions": [{"equation": "Si(nPr)(OMe)₃ → Si(nPr)(OMe)₂* + OMe*, with further changes of bonds", "r²SCAN+rVV10": {"reaction_energy_eV": -1.93}, "notes_on_the_results": {"doubts": ["At 250 °C its product mostly falls back.", "Bonds other than its own changed too, and the energies include that.", "A path with a saddle 0.19 eV lower was passed over, for its poorer product or its other stages."]}}]}}, "inhibitor_layers": {"Ru(0001)": {"form": "a layer of SiC₆H₁₅O₃ from Si(nPr)(OMe)₃, held by C–Ru and O–Ru bonds (Si(nPr)(OMe)₃ → SiC₆H₁₅O₃* + ½ H₂)", "molecules_in_the_cell": 3, "molecules_per_nm2": 1.9, "height_Å": 6.3, "bonds_to_the_face": {"C–Ru": {"for_each_molecule": 1.0, "mean_Å": 2.18}, "O–Ru": {"for_each_molecule": 2.0, "mean_Å": 2.29}}, "share_of_the_face_hidden_from_above": 0.91, "widest_opening_with_one_missing_Å": 5.5, "energy_of_adding_the_first_eV": {"r²SCAN+rVV10": -1.76, "rev-vdW-DF2": -1.34, "optB88-vdW": -1.39, "spread": "0.42 eV (24%)"}, "loss_by_heat": {"equation": "C₆H₁₅O₃Si* → C₆H₁₄O₃Si + H*", "doubts": ["Some of these results are doubtful; see the notes after them."], "note": "In r²SCAN+rVV10 its top is crossed far faster than this, and the rate is set by the escape of what leaves.", "reaction_energy_with_the_by_product_adsorbed_eV": {"r²SCAN+rVV10": -0.1, "rev-vdW-DF2": -0.06, "optB88-vdW": 0.03, "spread": "0.13 eV (130%)"}, "reaction_energy_with_the_by_product_in_the_gas_eV": {"r²SCAN+rVV10": 2.07, "rev-vdW-DF2": 1.68, "optB88-vdW": 1.92, "spread": "0.39 eV (19%)"}, "vibrations": "calculated", "log10_rate_per_molecule_per_second": {"r²SCAN+rVV10": [-3.8, 1.1, 4.4], "rev-vdW-DF2": [5.2, 7.8], "optB88-vdW": [-0.5, 3.7, 6.5]}, "notes_on_the_results": {"doubts": ["The layer is crowded, in that its weakest molecule gains 0.7 eV less than a lone one in r²SCAN+rVV10. Any one molecule's loss can relieve that, so a fast loss may only thin the layer.", "Its molecules also rest on the face by a fully bonded N, O or S. Scissions at that atom weren't searched, so the layer may go far sooner than this."]}}, "loss_by_H₂O": {"equation": "C₆H₁₅O₃Si* + H₂O → Si(nPr)(OMe)₃ + OH*", "doubts": ["Some of these results are doubtful; see the notes after them."], "reaction_energy_with_the_by_product_in_the_gas_eV": {"rev-vdW-DF2": 0.42, "optB88-vdW": 0.59}, "vibrations": "calculated", "log10_rate_per_molecule_per_second": {"r²SCAN+rVV10": [-4.7, -3.5, -2.8], "rev-vdW-DF2": [-6.5, -5.0, -4.0], "optB88-vdW": [-6.3, -4.9, -3.9], "spread": [1.8, 1.2]}, "notes_on_the_results": {"doubts": ["The layer is crowded, in that its weakest molecule gains 0.7 eV less than a lone one in r²SCAN+rVV10. Any one molecule's loss can relieve that, so a fast loss may only thin the layer."]}}}, "HfO₂": {"form": "a layer of SiC₅H₁₃O₂ from Si(nPr)(OMe)₃, held by Si–O bonds, in place of some of the face's H (Si(nPr)(OMe)₃ + H* → SiC₅H₁₃O₂* + CH₄O)", "molecules_in_the_cell": 3, "molecules_per_nm2": 2.5, "height_Å": 4.5, "bonds_to_the_face": {"Si–O": {"for_each_molecule": 1.0, "mean_Å": 1.61}, "O–Hf": {"for_each_molecule": 0.7, "mean_Å": 2.52}}, "hydrogen_bonds": {"the face's O–H to its O": {"for_each_molecule": 0.7, "mean_Å": 1.82}}, "share_of_the_face_hidden_from_above": 0.96, "widest_opening_from_above_Å": 1.4, "widest_opening_with_one_missing_Å": 4.1, "face's_protons_left_in_the_cell": {"O–H": 5}, "energy_of_adding_the_first_eV": {"r²SCAN+rVV10": -1.0, "rev-vdW-DF2": -0.85, "optB88-vdW": -1.1, "HSE06-D3(BJ)": -1.19, "ωB97M-V": -1.07, "spread": "0.34 eV (34%)"}, "loss_by_heat": {"equation": "C₅H₁₃O₃Si* + H* → C₅H₁₄O₃Si", "doubts": ["Some of these results are doubtful; see the notes after them."], "note": "In r²SCAN+rVV10 its top is crossed far faster than this, and the rate is set by the escape of what leaves.", "reaction_energy_with_the_by_product_adsorbed_eV": {"r²SCAN+rVV10": 1.12, "rev-vdW-DF2": 0.99, "optB88-vdW": 1.06, "HSE06-D3(BJ)": 1.07, "ωB97M-V": 1.21, "spread": "0.22 eV (20%)"}, "reaction_energy_with_the_by_product_in_the_gas_eV": {"r²SCAN+rVV10": 2.25, "rev-vdW-DF2": 1.91, "optB88-vdW": 2.3, "HSE06-D3(BJ)": 2.2, "ωB97M-V": 2.36, "spread": "0.45 eV (20%)"}, "vibrations": "calculated", "log10_rate_per_molecule_per_second": {"r²SCAN+rVV10": [-3.9, 1.1, 4.4], "rev-vdW-DF2": [0.2, 4.3, 6.5], "optB88-vdW": [-4.5, 0.5, 3.9], "HSE06-D3(BJ)": [1.6, 4.8], "ωB97M-V": [-5.2, 0.0, 3.4]}, "notes_on_the_results": {"doubts": ["A stretch of its way has no located saddle, and a higher one may lie there.", "The layer is crowded, in that its weakest molecule gains 0.5 eV less than a lone one in r²SCAN+rVV10. Any one molecule's loss can relieve that, so a fast loss may only thin the layer."]}}, "loss_by_H₂O": {"equation": "C₅H₁₃O₃Si* + H₂O → C₅H₁₄O₃Si + OH*", "doubts": ["Some of these results are doubtful; see the notes after them."], "reaction_energy_with_the_by_product_in_the_gas_eV": {"r²SCAN+rVV10": 0.92, "rev-vdW-DF2": 0.76, "optB88-vdW": 1.06, "HSE06-D3(BJ)": 0.99, "ωB97M-V": 1.02, "spread": "0.30 eV (33%)"}, "vibrations": "calculated", "log10_rate_per_molecule_per_second": {"r²SCAN+rVV10": [-0.5, -0.1, 0.2], "rev-vdW-DF2": [-0.9, -0.6], "optB88-vdW": [-1.6, -0.5, -0.2], "HSE06-D3(BJ)": [-1.9, -0.9], "ωB97M-V": [-1.8, -1.2, -0.7]}, "notes_on_the_results": {"doubts": ["The layer is crowded, in that its weakest molecule gains 0.5 eV less than a lone one in r²SCAN+rVV10. Any one molecule's loss can relieve that, so a fast loss may only thin the layer."]}}}}, "precursor_on_a_full_layer": {"Ru(0001)": {"note": "These take the layer as given, though r²SCAN+rVV10 doesn't show it to stay at 250 or 350 °C.", "cell": "1.57 nm², with 175 atoms in the slab and its layer, 2×2 k-points and a cutoff of 540 eV", "whole_molecule": {"held_by": "bonding of its Hf to an inhibitor's O", "shortest_distances_Å": {"its Hf to an inhibitor's O": 2.24}, "height_of_its_Hf_above_the_undisturbed_layer's_highest_heavy_atom_Å": 0.5, "bader_charge_of_the_bound_molecule_e": -0.12, "binding_energy_eV": {"r²SCAN+rVV10": -0.97, "rev-vdW-DF2": -0.76, "optB88-vdW": -1.04, "spread": "0.28 eV (29%)"}, "vibrations": "estimated", "desorption": {"log10_prefactor_per_second_at_250_C": 17.6, "log10_rate_constant_per_second": {"r²SCAN+rVV10": [6.7, 8.8, 10.2], "rev-vdW-DF2": [9.2, 10.8, 11.9], "optB88-vdW": [5.9, 8.2, 9.7], "spread": [3.3, 2.2]}}}}, "HfO₂": {"note": "These take the layer as given, though r²SCAN+rVV10 doesn't show it to stay at 250 or 350 °C.", "cell": "1.19 nm², with 165 atoms in the slab and its layer, 1×1 k-points and a cutoff of 540 eV", "doubts": ["Some of these results are doubtful; see the notes after them."], "not_searched": ["The products of an attack at the O that anchors the inhibitor, with a ligand going to the face's Hf didn't keep their bonds as DFT relaxed them."], "whole_molecule": {"held_by": "bonding of its Hf to an inhibitor's O and hydrogen bonding of its Cl to the face's H", "shortest_distances_Å": {"its Cl to the face's H": 2.54, "its Hf to an inhibitor's O": 2.21}, "height_of_its_Hf_above_the_undisturbed_layer's_highest_heavy_atom_Å": -0.6, "bader_charge_of_the_bound_molecule_e": -0.05, "binding_energy_eV": {"r²SCAN+rVV10": -1.09, "rev-vdW-DF2": -0.86, "optB88-vdW": -1.16, "HSE06-D3(BJ)": -1.1}, "vibrations": "estimated", "desorption": {"log10_prefactor_per_second_at_250_C": 18.2, "log10_rate_constant_per_second": {"r²SCAN+rVV10": [5.4, 7.8, 9.5], "rev-vdW-DF2": [8.1, 10.1, 11.4], "optB88-vdW": [4.6, 7.2, 8.9], "HSE06-D3(BJ)": [5.3, 7.8, 9.4], "ωB97M-V": [2.9, 5.8, 7.8], "spread": [5.2, 4.3, 3.6]}}}, "notes_on_the_results": {"doubts": ["A proton of the surface has already moved in the bound state, from which no path was searched, so a barrier from it is an upper limit, and a rate that waits on it a lower one.", "The whole precursor also has a lower state between the inhibitors. The rates don't wait in it, and so may be too high where it's cool.", "Other bonds changed too, or an inhibitor was pushed up, and the energies include that."]}}}, "precursor_on_a_layer_with_one_molecule_missing": {"Ru(0001)": {"note": "These take the layer as given, though r²SCAN+rVV10 doesn't show it to stay at 250 or 350 °C.", "cell": "1.57 nm², with 150 atoms in the slab and its layer, 2×2 k-points and a cutoff of 540 eV", "not_searched": ["No further reaction was searched, since in the learned potential the precursor reacts freely with the face itself."], "whole_molecule": {"held_by": "bonding of its Hf to the face's Ru and bonding of its Cl to the face's Ru", "shortest_distances_Å": {"its Cl to the face's Ru": 2.48, "its Hf to the face's Ru": 2.54}, "height_of_its_Hf_above_the_undisturbed_layer's_highest_heavy_atom_Å": -3.0, "bader_charge_of_the_bound_molecule_e": -0.54, "binding_energy_eV": {"r²SCAN+rVV10": -3.3, "rev-vdW-DF2": -2.76, "optB88-vdW": -2.84, "spread": "0.54 eV (16%)"}, "vibrations": "estimated", "desorption": {"log10_prefactor_per_second_at_250_C": 17.6, "log10_rate_constant_per_second": {"r²SCAN+rVV10": [-21.0, -13.6, -8.6], "rev-vdW-DF2": [-14.5, -8.4, -4.2], "optB88-vdW": [-15.5, -9.1, -4.8], "spread": [6.5, 5.2, 4.4]}}}, "fastest_reaction_by_r²SCAN+rVV10_at_250_C": {"equation": "HfCl₄ → HfCl₃* + Cl*", "doubts": ["Some of these results are doubtful; see the notes after them."], "sort": "scission of its Hf–Cl bond", "lengths_at_its_top_Å": {"Hf–Cl, parting": 3.15}, "reaction_energy_eV": {"r²SCAN+rVV10": -3.05, "rev-vdW-DF2": -2.52, "optB88-vdW": -2.54, "spread": "0.53 eV (17%)"}, "vibrations": "from the clean face and estimated", "log10_prefactor_per_second_at_250_C": 13.1, "notes_on_the_results": {"doubts": ["By r²SCAN+rVV10 at 250 °C its product mostly falls back, so its rate rests on the assumed further step, and would be higher if that is quicker, as when its parts move apart on the metal or one of them desorbs."]}}}, "HfO₂": {"note": "These take the layer as given, though r²SCAN+rVV10 doesn't show it to stay at 250 or 350 °C.", "cell": "1.19 nm², with 145 atoms in the slab and its layer, 1×1 k-points and a cutoff of 540 eV", "doubts": ["Some of these results are doubtful; see the notes after them."], "not_searched": ["The products of an attack across the Si–O bond that anchors the inhibitor didn't keep their bonds as DFT relaxed them."], "whole_molecule": {"held_by": "bonding of its Hf to the face's O and bonding of its Cl to the face's Hf", "shortest_distances_Å": {"its Cl to the face's Hf": 2.8, "its Hf to the face's O": 2.01}, "height_of_its_Hf_above_the_undisturbed_layer's_highest_heavy_atom_Å": -1.9, "bader_charge_of_the_bound_molecule_e": -0.13, "binding_energy_eV": {"r²SCAN+rVV10": -1.71, "rev-vdW-DF2": -1.47, "optB88-vdW": -1.79, "HSE06-D3(BJ)": -1.97, "ωB97M-V": -1.86, "spread": "0.50 eV (29%)"}, "vibrations": "estimated", "desorption": {"log10_prefactor_per_second_at_250_C": 18.0, "log10_rate_constant_per_second": {"r²SCAN+rVV10": [-2.5, 1.4, 4.1], "rev-vdW-DF2": [0.4, 3.8, 6.1], "optB88-vdW": [-3.4, 0.7, 3.5], "HSE06-D3(BJ)": [-5.5, -1.0, 2.0], "ωB97M-V": [-4.2, 0.1, 2.9], "spread": [5.9, 4.8, 4.1]}}}, "fastest_reaction_by_r²SCAN+rVV10_at_250_C": {"equation": "O–H* + HfCl₄ → O–HfCl₃* + HCl", "doubts": ["Some of these results are doubtful; see the notes after them."], "sort": "exchange of its Cl with the face's O–H", "lengths_at_its_top_Å": {"O–H, parting": 1.14, "H–Cl, forming": 1.6, "Hf–O, forming": 2.07}, "reaction_energy_with_the_by_product_in_the_gas_eV": {"r²SCAN+rVV10": -0.98, "rev-vdW-DF2": -0.78, "optB88-vdW": -1.04, "HSE06-D3(BJ)": -1.21, "ωB97M-V": -1.17, "spread": "0.43 eV (44%)"}, "desorption_barrier_of_the_by_product_eV": {"r²SCAN+rVV10": 0.43, "rev-vdW-DF2": 0.4, "optB88-vdW": 0.48, "HSE06-D3(BJ)": 0.42, "ωB97M-V": 0.4, "spread": "0.08 eV (19%)"}, "vibrations": "calculated and from the clean face and estimated", "log10_prefactor_per_second_at_250_C": 13.1, "notes_on_the_results": {"doubts": ["Other bonds changed too, or an inhibitor was pushed up, and the energies include that."]}}, "notes_on_the_results": {"doubts": ["Other bonds changed too, or an inhibitor was pushed up, and the energies include that."]}}}, "comparison": {"about": "These are calculated steps on ideal slabs, and no forecast of whether or where a film grows, even where the methods agree. A rule that we built on such steps called 22 of 50 published cases of selective deposition rightly (44%), where always saying “no selectivity” gets 25. What follows comes from the same states as the rates above. The precursor's uptake is how often an empty site gains it for at least a second. Where the bound molecule stays that long, every collision is assumed to count, less any that a calculated saddle before that state turns back. Otherwise it's the collisions times the chance of its likeliest reaction that leaves its central atom there. It has a range where a product can fall back or carry that atom off, or where the whole molecule, if it ignored its neighbours, would fill most sites but leaves within a second, as the further step that uses that state up takes a second or no time. Where r²SCAN+rVV10 has a by-product leave within that second, its calculated exit is the further step, and gives no range. By our own criterion the inhibitor stays where a lone molecule takes the layer's form within 100 s at 100 Pa, and then can't return to the gas within a second. A form that loses an H to a metal, or an acidic one to a bare metallic nitride's N or a metal's adsorbed O (whose hop to the metal is assumed), stays instead unless it's over 0.2 eV uphill in free energy, with that H adsorbed or gone as H₂ at 0.1 Pa, and always where we lack the H's energy. The layer is then taken to be complete, unless heat removes one of its molecules, or takes one over the top of a scission on a metal (other than a β hydrogen's), within a second, which may only thin it, and the precursor then has no rate. Nor has it where a form that wouldn't last crosses such a top, or loses one of two fragments other than H, sooner than it returns to the gas. Otherwise, where no form stays the surface is taken to be clean, though a few molecules may still break there, and where only another form does, whose layer wasn't calculated, the precursor has no rate. A layer is full by our own cut-off on what a further molecule gains, and a missing molecule's site is as it was before the inhibitor came. Further bonds, cross-links and reactions of a molecule's leftover ligands are left out, and only a few sorts of loss were searched. A form that has given off a by-product is assumed not to return, though on a hydroxylated oxide it might, by taking a neighbouring OH's proton.", "the_inhibitor's_fate": {"Ru(0001)": {"note": "These leave out a possible way of decomposing, which wasn't searched.", "r²SCAN+rVV10": ["stays but loses a further H", "thins or decomposes", "thins or decomposes"], "rev-vdW-DF2": ["thins or decomposes", "thins or decomposes", "thins or decomposes"], "optB88-vdW": ["stays but loses a further H", "thins or decomposes", "thins or decomposes"]}, "HfO₂": {"r²SCAN+rVV10": ["stays", "thins or decomposes", "thins or decomposes"], "rev-vdW-DF2": ["thins or decomposes", "thins or decomposes", "thins or decomposes"], "optB88-vdW": ["stays", "thins or decomposes", "thins or decomposes"], "HSE06-D3(BJ)": ["stays", "thins or decomposes", "thins or decomposes"], "ωB97M-V": ["stays", "stays", "thins or decomposes"]}}, "log10_of_the_precursor's_uptake_on_Ru(0001)_over_that_on_HfO₂": {"without the inhibitor": {"r²SCAN+rVV10": [0.0, 0.0, 0.0], "rev-vdW-DF2": [0.0, 0.0, 0.0], "optB88-vdW": [0.0, 0.0, 0.0], "spread": [0.0, 0.0, 0.0]}}, "at_250_C": {"the inhibitor": "By r²SCAN+rVV10, on Ru(0001) the inhibitor thins or decomposes, and on HfO₂ it thins or decomposes. On Ru(0001) heat removes a better-held molecule of the layer in about 10^-1 s (C₆H₁₅O₃Si* → C₆H₁₄O₃Si + H*, +2.1 eV), which may only thin it, as it's crowded. What that leaves can differ from the calculated gap. On HfO₂ heat removes a better-held molecule of the layer in very roughly 10^-1 s (C₅H₁₃O₃Si* + H* → C₅H₁₄O₃Si, +2.2 eV), which may only thin it, as it's crowded. What that leaves can differ from the calculated gap. On HfO₂ H₂O removes a better-held molecule of the layer in about 10^0 s (C₅H₁₃O₃Si* + H₂O → C₅H₁₄O₃Si + OH*, +0.9 eV), which may only thin it, as it's crowded. What that leaves can differ from the calculated gap. By ωB97M-V, on HfO₂ it stays.", "without the inhibitor": "By r²SCAN+rVV10, on Ru(0001) the precursor binds by 2.9 eV and stays, and is assumed to be taken up at every collision, which is an upper limit, as any barrier on its way in is left out. On HfO₂ the precursor binds by 2.8 eV and stays, and is assumed to be taken up at every collision, which is an upper limit, as any barrier on its way in is left out. Its calculated uptake is within tenfold on the two by all 3 methods. It's over 1 s⁻¹ on both by all 3 methods."}}}